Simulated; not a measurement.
{"formula": "Sr2AtO6H", "space_group": "P1", "property": "relaxed structure and formation energy", "method": {"name": "r²SCAN", "program": "our DFT code", "known_error": "On oxides and halides in our tests, it missed measured formation enthalpies by 0.07 eV per atom and volumes by 1% on average."}, "notes": ["A learned potential took the relaxation's first steps, and DFT finished it. No distortion of lower symmetry was looked for, except any that an order of spins or orbitals brings, so the crystal may be unstable against one.", "The values with spin–orbit coupling rest on a further run, with no atom moved. All the others leave it out. In our tests on six compounds, our DFT code and VASP differed by 0.01 eV per atom on average in the coupling's effect on the formation energy.", "The hull is built from a list of measured and predicted phases of these elements, in the same method. Most of those were relaxed by a learned potential and then loosely by DFT, which in a few left the potential's cell as it was.", "A label such as Sr1 counts that element's sites, in the structure's order.", "Our list of phases has no other structure of this formula, so none was compared.", "Nearly all the compounds of At from which the hull is built are copies of like elements' compounds, so a missing competing phase is likelier than usual.", "Spin–orbit coupling, left out unless a result names it, is strong in At. In our r²SCAN tests it raised four astatides' formation energies by 0.2 eV per At atom, lowered KAtF₄'s by as much, and narrowed the astatides' gaps by up to 0.9 eV.", "Astatine has no stable isotope, so this crystal is radioactive.", "The gap in r²SCAN is typically 20 to 30% too narrow, by our tests."], "values": {"formation_energy_eV_per_atom": -1.584, "energy_above_hull_meV_per_atom": 58, "band_gap_eV": 1.81, "gap_is_direct": false, "least_direct_gap_eV": 1.96, "density_g_per_cm3": 5.61, "volume_Å3_per_atom": 14.29, "magnetic_order": "none", "formation_energy_with_spin_orbit_eV_per_atom": -1.511, "band_gap_with_spin_orbit_eV": 1.85, "least_direct_gap_with_spin_orbit_eV": 2.0, "dimensions_of_bonding": 3, "is_polar": true, "nearest_neighbours_Å": {"O–H": 0.98, "At–O": 1.94, "Sr–O": 2.5}, "neighbours": {"Sr1": "9 O (7 at 2.50 to 2.80 and 2 at 3.29 to 3.38 Å) [3 more O at 3.54 to 3.60 Å]", "Sr2": "10 O (7 at 2.52 to 2.82 and 3 at 3.25 to 3.38 Å) [2 more O at 3.57 to 3.66 Å]", "At": "6 O at 1.94 to 2.20 Å", "O1": "1 H at 1.89 Å (bonded to another atom), 1 At at 1.99 Å and 2 Sr at 2.61 and 2.71 Å", "O2": "1 H at 0.98 Å, 1 At at 2.20 Å and 3 Sr (1 at 2.50, 1 at 2.72 and 1 at 3.25 Å)", "O3 and O4": "1 At at 1.98 to 1.99 Å and 3 Sr at 2.52 to 2.81 Å", "O5 and O6": "1 At at 1.94 to 1.95 Å and 3 Sr (2 at 2.53 to 2.82 and 1 at 3.29 to 3.38 Å)", "H": "1 O at 0.98 Å, facing 1 O at 1.89 Å (O–H···O 161°)"}, "shortest_distances_of_other_pairs_Å": {"Sr–At": 3.53, "Sr–Sr": 3.91}, "lowest_mixture_of_other_formulas": [{"formula": "Sr3AtO6", "space_group": "R-3", "share_of_atoms": 0.4, "formation_energy_eV_per_atom": -2.114, "structure_is_by_analogy": true}, {"formula": "SrAt2O6", "space_group": "P-1", "share_of_atoms": 0.27, "formation_energy_eV_per_atom": -1.115, "structure_is_by_analogy": true}, {"formula": "Sr(OH)2", "space_group": "Pnma", "share_of_atoms": 0.25, "formation_energy_eV_per_atom": -1.973, "structure_is_from": "the Materials Project"}, {"formula": "O2", "space_group": "C2/m", "share_of_atoms": 0.08, "formation_energy_eV_per_atom": -0.028, "structure_is_from": "the Materials Project"}], "energy_above_that_mixture_meV_per_atom": 58}, "structure": {"cell": {"a": 5.327, "b": 5.913, "c": 5.922, "alpha": 94.65, "beta": 114.7, "gamma": 116.71}, "sites": [["Sr", "1a", 0, 0, 0], ["Sr", "1a", 0.0453, 0.5734, 0.4699], ["At", "1a", 0.5291, 0.294, 0.7287], ["O", "1a", 0.0577, 0.1368, 0.4746], ["O", "1a", 0.4419, 1.0123, 0.3974], ["O", "1a", 0.4245, 0.9913, 0.8678], ["O", "1a", 0.6151, 0.5834, 0.5695], ["O", "1a", 0.6179, 0.5345, 0.0345], ["O", "1a", 0.9818, 0.3954, 0.8818], ["H", "1a", 0.6369, 1.0143, 0.4232]], "relaxed_in": "r²SCAN", "before_relaxation": {"source": "a guess, made by putting other elements into another crystal's structure, with its cell estimated from like compounds, by learned potentials and a fit to DFT's volumes", "space_group": "P1", "cell": {"a": 5.407, "b": 5.917, "c": 5.925, "alpha": 94.74, "beta": 114.96, "gamma": 116.99}, "sites": [["Sr", "1a", 0, 0, 0], ["Sr", "1a", 0.0424, 0.567, 0.4792], ["At", "1a", 0.5252, 0.2877, 0.7287], ["O", "1a", 0.048, 0.121, 0.4739], ["O", "1a", 0.4236, 0.9903, 0.3936], ["O", "1a", 0.4357, 0.9903, 0.8839], ["O", "1a", 0.6034, 0.5766, 0.5615], ["O", "1a", 0.6248, 0.5404, 0.0403], ["O", "1a", 0.9795, 0.3918, 0.8717], ["H", "1a", 0.6203, 0.9983, 0.4214]]}}, "notes_on_the_results": {"notes": ["Through its 9 O, Sr1 shares faces with 2 Sr and 1 At, edges with 4 Sr and 3 At, and corners with 6 Sr. Through its 10 O, Sr2 shares faces with 2 Sr and 2 At, edges with 4 Sr and 2 At, and corners with 8 Sr. Through its 6 O, At shares faces with 3 Sr, and edges with 5 Sr.", "The formation energy is relative to fcc Sr (ferromagnetic in r²SCAN, unlike the real metal; the moments lower that metal by about 8 meV per Sr atom), solid At₂ (a calculated form, as the solid has never been made), O₂ molecules and H₂ molecules.", "The relaxed crystal is itself among the listed phases, one built by analogy with a form of Sr₂HIO₆.", "No moments survive from a start with parallel spins.", "The band gap is indirect, from the zone-boundary point k = (0, 0.5, 0) to Γ. The least direct gap lies at Γ. Here k is in the reciprocal axes of the conventional cell."]}, "run_times": {"relaxation_and_ground_state": ["The learned potential PET-MAD, first guess at the structure, which DFT may not use (10 atoms): 9 s on 4 vCPUs (Intel Xeon).", "Our DFT code, r²SCAN single point, 2 runs (10 atoms): 8 s (48 k-points) and 45 s (80 k-points, spin-polarised) on 4 vCPUs (AMD EPYC).", "Our DFT code, r²SCAN single point (10 atoms, 288 k-points): 7 s on 16 vCPUs (AMD EPYC).", "Our DFT code, r²SCAN relaxation (10 atoms, 80 k-points, 14 steps): 71 s on 16 vCPUs (Intel Xeon).", "Our DFT code, r²SCAN single point with band energies (10 atoms, 80 k-points, bands at 246 k-points): 21 s on 16 vCPUs (Intel Xeon).", "Our DFT code, r²SCAN single point with band energies, 2 runs (10 atoms, 80 k-points): 10 s (bands at 29 k-points) and 11 s (bands at 15 k-points) on 4 vCPUs (AMD EPYC).", "Our DFT code, r²SCAN+SOC single point with band energies (10 atoms, 48 k-points, bands at 14 k-points): 12 s on 16 vCPUs (AMD EPYC).", "Together these used 35 vCPU-minutes."]}}